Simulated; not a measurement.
{"formula": "Ti8FeAu3", "space_group": "P4/mmm", "property": "Bader charges", "method": {"name": "r²SCAN, with Bader's analysis of the density", "program": "our DFT code", "known_error": "In our tests on over 100 crystals, our DFT code's and VASP's mean charges of an element differed by 0.01 e in the median, and by about 0.3 e at most, in perchlorates, where our DFT code's match a calculation with all the electrons."}, "notes": ["Sites are numbered by element in the order of the structure's list, and are given only where an element's atoms differ by 0.05 e or more.", "A Bader charge is not an oxidation state: in a salt it's usually smaller, and in an alloy it also counts how the atoms share the space.", "Our own script averages the atoms' charges, and gives any maximum of the density on a bond between two like atoms of a non-metal or metalloid to those atoms.", "Electrons between the atoms, as in an electride, count as an atom's unless the density has a maximum there.", "The values leave out spin–orbit coupling.", "The remaining notes are on the crystal's structure and ground state.", "r²SCAN puts the magnetic metals Cr, Fe and Co too low in energy beside many of their compounds, so one that has been made can seem unstable, most of all where that element is among its competing phases."], "structure": {"cell": {"a": 2.983, "c": 21.893}, "sites": [["Ti", "2g", 0, 0, 0.1521], ["Ti", "2g", 0, 0, 0.3273], ["Ti", "2h", 0.5, 0.5, 0.0667], ["Ti", "2h", 0.5, 0.5, 0.4124], ["Fe", "1a", 0, 0, 0], ["Au", "1b", 0, 0, 0.5], ["Au", "2h", 0.5, 0.5, 0.2402]], "relaxed_in": "r²SCAN", "starting_structure": "a guess, made by putting other elements into a structure that a learned potential had relaxed, and scaling its cell"}, "values": {"mean_charges_e": {"Ti": 0.76, "Fe": -1.53, "Au": -1.31}, "charges_of_unlike_sites_e": {"Ti1": 0.47, "Ti2": 0.82, "Ti3": 0.93, "Ti4": 0.82}, "mean_basin_volumes_Å3": {"Ti": 13.1, "Fe": 17.9, "Au": 23.0}, "electrons_outside_the_atoms_per_formula_unit": 0.63}, "ground_state": {"method": "r²SCAN", "program": "our DFT code", "energy_above_hull_meV_per_atom": 75, "magnetic_order": "none"}, "notes_on_the_results": {"notes": ["The density has maxima away from the nuclei, whose 0.63 electrons per formula unit belong to no atom."]}, "run_times": {"this_property": ["Our DFT code, r²SCAN single point with Bader charges (12 atoms, 576 k-points): 55 s on 4 vCPUs (AMD EPYC)."]}}